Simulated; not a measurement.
{"formula": "Y3Ir2Al9", "space_group": "Immm", "property": "Mössbauer parameters", "of": {"nucleus": "193Ir"}, "method": {"name": "r²SCAN", "program": "dft", "known_error": "These runs use's own PAW data, which differ from the ground state's."}, "notes": ["Spin–orbit coupling is left out, which can move the gradients at and beside Ir. In our tests it moved some heavy elements' by next to nothing, and Bi's in Bi₂Se₃ by over half.", "Where the asymmetry is near 1, the signs and Vzz's axis say little."], "structure": {"cell": {"a": 4.283, "b": 9.643, "c": 12.315}, "sites": [["Y", "2a", 0, 0, 0], ["Y", "4i", 0, 0, 0.295], ["Ir", "4h", 0, 0.1784, 0.5], ["Al", "2d", 0.5, 0, 0.5], ["Al", "8l", 0, 0.2841, 0.1287], ["Al", "8l", 0, 0.3611, 0.3499]], "relaxed_in": "r²SCAN", "starting_structure": "a calculated one from the Alexandria database"}, "values": {"sites": {"Ir": {"isomer_shift_mm_per_s": -0.03, "quadrupole_splitting_mm_per_s": 2.75, "Vzz_1e21_V_per_m2": 15.5, "asymmetry": 0.97}}}, "ground_state": {"method": "r²SCAN", "program": "dft", "energy_above_hull_meV_per_atom": 98, "magnetic_order": "none"}, "notes_on_the_results": {"notes": ["The parameters are for atoms at rest. Velocities are for the γ ray of 73 keV. The splitting has the sign of eQVzz, for the ground level's tabulated quadrupole moment Q of +751 mb (Stone, IAEA, INDC(NDS)-0833, 2021).", "At Ir the asymmetry is so near 1 that the quadrupole splitting and Vzz have no sign.", "By Löwdin's projections in the DFT code, Ir's d orbitals hold 8.16 electrons, and dxy + dx²−y² − (dxz + dyz)/2 − dz² is −0.02, with z along the axis of Vzz. These counts move charge from anions to cations, so they compare only between sites with like neighbours, and to about 0.03 electron. A positive imbalance makes Vzz more positive, but uneven p orbitals, which aren't counted, often outweigh it.", "The isomer shift is against Ir metal, from the density at the nucleus by a straight line that is fitted to the measured shifts of 7 sites. So few sites make the known error itself unsure, and five of them are complex ions, which we calculated in salts of our own choice."]}, "run_times": {"this_property": ["r²SCAN single point with electric field gradients (14 atoms, 768 k-points): 1.7 min on 4 vCPUs (Intel Xeon).", "r²SCAN single point with electric field gradients on a coarser k-mesh as a check (14 atoms, 375 k-points): 38 s on 4 vCPUs (Intel Xeon).", "r²SCAN single point (14 atoms, 375 k-points): 12 s on 16 vCPUs (Intel Xeon).", "Together these used 13 vCPU-minutes."]}}